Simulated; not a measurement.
{"material": "amorphous Zn₇₂In₂₈ oxide", "family": "amorphous oxide semiconductors", "design": {"base": "Zn", "second": "In", "second_percent": 28, "third": null, "third_percent": 0, "fourth": null, "fourth_percent": 0}, "nominal_atomic_percent": {"In": 13.08, "O": 53.27, "Zn": 33.64}, "method": "One cell of this glass, which learned potentials quenched from the melt and DFT then relaxed. One cell's values scatter about the glass's. Springs kept the hot anions from pairing. So fast a quench leaves more disorder than a real glass has, and the composition may really crystallise or unmix. VASP then calculated the cells in r²SCAN+rVV10 at one k-point, without spin. A cell counts as relaxed if no force is over 0.15 eV/Å. A learned potential proposes how the ions follow a strain or a field, and directions in which it slides are pinned. That can leave one cell's modulus a fifth too high. The moduli are Voigt's averages, an upper bound. Neighbours are counted within 1.32 times the cation's usual distance to its three nearest anions, and their means are over the cations. The mean bond length averages each kind of bond's median. The formation energy is from the elements' crystals and molecules, whose runs had their own cutoff and k-meshes, with no correction. The electrons' responses are plain r²SCAN's. The spectrum is of independent electrons on a finer mesh, with the empty bands raised by HSE06's shift. Tauc's line is fitted where α is 30,000 to 200,000 per cm, and no gap is given where it ends well below the cells' lowest transitions. The index is at 633 nm, from ε∞ in a finite field, with that spectrum's dispersion.", "check_against_measurements": {"summary": "Against measurements on dense films and bulk glasses of oxides and oxynitrides, this method's mean error, and its root-mean-square error in a change, were: density 1% low and 5% (45 cases); Young's modulus 18% low and 21% (29 cases); index 1% high and 3% (34 cases); dielectric constant κ 3% low and 37% (76 cases); Tauc gap 13% low and 23% (31 cases, and 1 with no value). Over amorphous materials of all sorts, they were 1% high and 2% for 50 bond lengths, and 1% high and 13% for 53 coordination numbers. No formation energy or thermal conductivity was compared.", "properties": {"density": {"bar": "met", "least_change_taken_as_resolved": "12%"}, "Young's modulus": {"bar": "missed, with an error in a change of 21% (23% among films), against a bar of 11% and 64% for predicting no change", "least_change_taken_as_resolved": "26%"}, "refractive index": {"bar": "missed, with an error in a change of 4.1% among films, against a bar of 3.5% and 19% for predicting no change", "least_change_taken_as_resolved": "7%"}, "dielectric constant κ": {"bar": "missed, with an error in a change of 37% (45% among films), against a bar of 15% and 90% for predicting no change", "least_change_taken_as_resolved": "57%"}, "mean bond length": {"bar": "missed, with an error in a change of 2.7% among films, against a bar of 2% and 22% for predicting no change", "least_change_taken_as_resolved": "4%"}, "mean coordination number": {"bar": "missed, with an error in a change of 13% (15% among films), against a bar of 10% and 69% for predicting no change", "least_change_taken_as_resolved": "17%"}}}, "atoms_in_the_cell": {"In": 12, "O": 51, "Zn": 33}, "density_g_per_cm3": 5.85, "youngs_modulus_gpa": 94.23, "mean_coordination": 4.489, "mean_bond_length_angstrom": 2.038, "formation_energy_ev_per_atom": -1.603, "bulk_modulus_gpa": 98.702, "shear_modulus_gpa": 35.137, "failures": [], "structure_from_the_learned_potential": {"cubic_cell_side_angstrom": 10.767, "positions_angstrom": {"In": [[0.339, 9.924, 8.86], [4.149, 3.082, 5.965], [8.379, 3.5, 2.461], [0.634, 7.401, 6.792], [8.357, 1.256, 10.627], [2.769, 3.549, 0.525], [2.232, 9.682, 0.805], [3.627, 6.603, 1.235], [6.246, 6.203, 3.695], [6.343, 9.016, 1.076], [9.304, 9.89, 6.081], [10.501, 4.154, 5.241]], "O": [[6.559, 2.499, 3.233], [2.805, 3.298, 9.236], [0.948, 1.183, 4.406], [1.415, 4.402, 4.107], [5.069, 7.495, 5.005], [0.796, 8.464, 10.533], [9.573, 5.937, 10.578], [1.912, 8.922, 7.763], [0.41, 3.211, 6.98], [4.012, 6.521, 9.91], [9.236, 10.12, 9.965], [4.876, 0.593, 8.861], [3.185, 9.605, 4.658], [6.177, 9.83, 3.091], [5.342, 4.665, 4.833], [8.446, 8.403, 1.703], [7.279, 7.04, 7.697], [9.033, 1.504, 2.022], [3.639, 2.294, 4.089], [6.553, 8.468, 9.859], [1.753, 0.426, 9.922], [0.478, 10.563, 1.632], [3.844, 1.856, 1.167], [7.765, 3.337, 0.386], [6.704, 0.36, 0.775], [10.001, 5.977, 6.081], [1.822, 5.562, 0.825], [4.598, 8.137, 7.727], [5.322, 7.407, 2.146], [9.821, 8.55, 7.692], [10.7, 8.499, 4.9], [4.238, 9.579, 0.26], [10.147, 2.371, 9.989], [5.963, 4.725, 9.343], [9.859, 5.662, 2.894], [2.304, 7.122, 5.521], [7.751, 7.405, 4.618], [7.759, 1.626, 8.621], [7.244, 5.328, 2.08], [3.452, 4.734, 7.017], [2.934, 1.448, 6.706], [7.291, 9.806, 6.956], [4.449, 4.554, 1.448], [6.051, 2.503, 6.66], [8.702, 3.503, 4.56], [8.727, 4.11, 8.128], [1.316, 6.172, 8.468], [1.095, 2.967, 1.638], [10.392, 0.514, 7.273], [2.623, 8.191, 2.335], [8.753, 10.606, 4.216]], "Zn": [[1.684, 8.33, 4.029], [4.562, 8.787, 3.521], [2.943, 0.637, 4.761], [9.637, 2.258, 8.054], [8.094, 8.839, 8.695], [2.844, 7.512, 8.762], [6.923, 3.38, 8.332], [1.627, 4.338, 7.922], [6.215, 4.521, 0.536], [1.805, 2.638, 3.406], [0.589, 6.516, 10.286], [4.115, 4.748, 8.873], [9.255, 4.154, 10.076], [9.945, 9.244, 0.805], [1.013, 1.457, 6.341], [6.426, 0.684, 7.58], [7.207, 0.734, 2.781], [6.441, 8.092, 6.287], [3.388, 8.716, 6.342], [4.909, 9.424, 9.125], [7.919, 8.991, 3.546], [10.296, 0.553, 3.222], [3.036, 1.312, 8.687], [8.753, 6.475, 1.445], [9.619, 6.921, 4.348], [4.942, 0.787, 0.095], [0.546, 1.474, 0.471], [6.875, 3.225, 5.056], [0.795, 5.031, 2.36], [8.614, 5.827, 7.403], [5.894, 6.78, 9.022], [3.883, 6.012, 5.591], [4.804, 2.811, 2.58]]}}, "structure_relaxed_by_dft": {"cubic_cell_side_angstrom": 10.729, "positions_angstrom": {"In": [[0.331, 9.888, 8.839], [4.138, 3.079, 5.951], [8.382, 3.511, 2.456], [0.62, 7.374, 6.759], [8.338, 1.263, 10.595], [2.751, 3.53, 0.527], [2.234, 9.666, 0.805], [3.617, 6.585, 1.219], [6.205, 6.176, 3.681], [6.323, 9.0, 1.081], [9.252, 9.845, 6.056], [10.499, 4.126, 5.223]], "O": [[6.562, 2.51, 3.22], [2.792, 3.279, 9.207], [0.952, 1.199, 4.394], [1.455, 4.431, 4.102], [5.032, 7.463, 4.972], [0.8, 8.443, 10.5], [9.509, 5.958, 10.511], [1.893, 8.9, 7.726], [0.423, 3.179, 6.953], [4.004, 6.503, 9.863], [9.205, 10.092, 9.943], [4.869, 0.595, 8.835], [3.15, 9.572, 4.617], [6.137, 9.804, 3.096], [5.32, 4.641, 4.83], [8.411, 8.382, 1.719], [7.235, 7.003, 7.668], [9.039, 1.522, 2.003], [3.641, 2.295, 4.075], [6.541, 8.43, 9.84], [1.744, 0.425, 9.896], [0.493, 10.518, 1.653], [3.816, 1.838, 1.174], [7.747, 3.33, 0.385], [6.694, 0.369, 0.783], [9.977, 5.945, 6.044], [1.82, 5.541, 0.796], [4.582, 8.132, 7.68], [5.315, 7.379, 2.119], [9.777, 8.509, 7.667], [10.633, 8.47, 4.862], [4.235, 9.547, 0.268], [10.13, 2.384, 9.943], [5.94, 4.693, 9.323], [9.802, 5.581, 2.864], [2.275, 7.107, 5.488], [7.719, 7.355, 4.611], [7.742, 1.607, 8.593], [7.212, 5.308, 2.079], [3.424, 4.721, 6.998], [2.951, 1.429, 6.677], [7.254, 9.762, 6.915], [4.419, 4.54, 1.462], [6.028, 2.485, 6.643], [8.708, 3.453, 4.558], [8.702, 4.094, 8.083], [1.305, 6.153, 8.432], [1.079, 2.971, 1.646], [10.35, 0.492, 7.243], [2.611, 8.153, 2.315], [8.703, 10.589, 4.201]], "Zn": [[1.649, 8.302, 3.99], [4.518, 8.752, 3.483], [2.949, 0.638, 4.721], [9.609, 2.246, 8.007], [8.07, 8.793, 8.678], [2.839, 7.481, 8.701], [6.9, 3.358, 8.306], [1.606, 4.315, 7.916], [6.186, 4.483, 0.552], [1.815, 2.653, 3.399], [0.579, 6.507, 10.244], [4.097, 4.728, 8.839], [9.225, 4.158, 10.028], [9.913, 9.211, 0.821], [1.027, 1.42, 6.334], [6.407, 0.678, 7.537], [7.2, 0.736, 2.791], [6.374, 8.056, 6.278], [3.361, 8.705, 6.306], [4.891, 9.384, 9.101], [7.864, 8.957, 3.567], [10.264, 0.558, 3.226], [3.023, 1.295, 8.659], [8.697, 6.464, 1.427], [9.573, 6.868, 4.309], [4.94, 0.804, 0.09], [0.516, 1.47, 0.496], [6.883, 3.195, 5.056], [0.802, 5.017, 2.338], [8.589, 5.813, 7.363], [5.895, 6.733, 9.026], [3.841, 5.989, 5.56], [4.803, 2.804, 2.576]]}}, "run_times": ["melt and quench on the learned potential PET-MAD-S 1.6 (with VASP's single points, to correct its pressure), 4 runs (96 to 105 atoms): 2,080 to 5,740 s each on 16 vCPUs (AMD EPYC, Intel Xeon).", "r²SCAN+rVV10 relaxation in VASP, 6 runs (96 to 105 atoms): 761 to 6,888 s each on 16 vCPUs (AMD EPYC, Intel Xeon).", "r²SCAN response to a field in VASP, 4 runs (96 to 105 atoms): 1,559 to 3,846 s each on 16 vCPUs (AMD EPYC, Intel Xeon).", "r²SCAN+rVV10 force constants in VASP, 4 runs (96 to 105 atoms): 2,039 to 5,381 s each on 16 vCPUs (AMD EPYC, Intel Xeon).", "r²SCAN+rVV10 elastic constants in VASP, 6 runs (96 to 105 atoms): 3,257 to 7,905 s each on 16 vCPUs (AMD EPYC, Intel Xeon).", "HSE06 levels in VASP, 4 runs (96 to 105 atoms): 259 to 457 s each on 16 vCPUs (AMD EPYC, Intel Xeon).", "r²SCAN optical spectrum in VASP, 4 runs (96 to 105 atoms): 1,269 to 2,716 s each on 16 vCPUs (AMD EPYC, Intel Xeon).", "melt and quench on the learned potential PET-MAD-S 1.6, 2 runs (103 atoms): 2,252 to 2,582 s each on 16 vCPUs (Intel Xeon)."]}